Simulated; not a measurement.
{"material": "TiN(001) on B-ended YB₂(0001) (aluminium diboride structure)", "family": "metal films on ceramics with which they would react", "design": {"metal": "TiN(001)", "substrate": "YB2(0001):B"}, "interface": "TiN(001) on B-ended YB₂(0001) (aluminium diboride structure)", "metal_structure": "rock salt", "model": "A clean film on a clean face, at 0 K. It is strained to a common cell with at least six of its atoms to a layer, and never to a smaller one or a multiple of that, even where the two lattices match, so it usually meets the face at many different sites. The work of adhesion is the work to part them, or twice the metal's surface energy if that is less. The contact angle follows from it by the Young–Dupré equation.", "method": "r²SCAN+rVV10 with PAW at 450 eV, in the DFT code. The learned potential PET-MAD searched for the face's reconstruction and the film's placing, and DFT relaxed the lowest that it found, with the ceramic's lower half held and the film's outer layers rigid. There is no dipole correction. The metal's surface energy is for the film's own strain, by r²SCAN+rVV10, with its own PAW datasets and a smooth cutoff centred on 510 eV. The crystal was strained in the plane as the film is, and its planes' spacing was relaxed. A slab of eight such planes, with one cell in the plane and so no room to reconstruct, was relaxed, and counted from that crystal. With no strain that method gives 1.77 J/m², against 1.78 at 450 eV in the DFT code. Each material's crystal, the ceramic's surface energy and an insulator's band edges were calculated once beforehand, and aren't among this design's timed runs. The crystals and edges are from the DFT code, and a surface energy whose method isn't given above is from the DFT code.", "check_against_measurements": {"summary": "This method failed its check. On 45 pairs that would react, changes in the work of adhesion were 1.3 J/m² from those of liquid drops, mostly read at second hand, where 0.45 was allowed and predicting none gives 0.94. Under half of the large changes had the right sign. The drops' works were divided by 0.78, for temperature. A real drop lies on the products of its reaction, while this film lies on the unreacted crystal. The angle was not scored, and the height and any barrier are unchecked.", "properties": {}}, "warnings": ["This face's ending names its highest atoms, or an ionic crystal's highest cation, which needn't make up its whole outer plane.", "The film is perfectly ordered, and none of its elements is let gather at a face. Its contact angle is only formal."], "caution": "Some of these results are doubtful; see the notes after them.", "work_of_adhesion_J_per_m2": 3.09, "work_to_part_J_per_m2": 3.46, "work_to_part_before_sides_relax_J_per_m2": 6.22, "work_to_part_by_PET_MAD_J_per_m2": 2.57, "given_back_as_sides_relax_J_per_m2": {"film": 2.61, "ceramic": 0.15}, "contact_angle_degrees": 0, "metal_surface_energy_J_per_m2": 1.54, "ceramic_surface_energy_mean_of_both_faces_J_per_m2": 3.16, "first_layer_above_highest_ceramic_atom_angstrom": 2.21, "first_layer_to_nearest_ceramic_atom": {"N–B": {"least_angstrom": 2.63, "mean_angstrom": 2.69, "film_atoms": 8, "film_atoms_near_the_least": 8, "near_means_within_angstrom": 0.35}, "N–Y": {"least_angstrom": 4.59, "mean_angstrom": 4.68, "film_atoms": 8, "film_atoms_near_the_least": 8, "near_means_within_angstrom": 0.35}, "Ti–B": {"least_angstrom": 2.3, "mean_angstrom": 2.37, "film_atoms": 8, "film_atoms_near_the_least": 8, "near_means_within_angstrom": 0.35}, "Ti–Y": {"least_angstrom": 3.68, "mean_angstrom": 4.0, "film_atoms": 8, "film_atoms_near_the_least": 4, "near_means_within_angstrom": 0.35}}, "in_the_top_angstrom_of_a_cell_of_the_bare_face": "2 B", "area_angstrom2": 65.8, "film_principal_strains": [-0.0351, -0.045], "angle_as_laid_between_film_shortest_in_plane_bond_and_face_shortest_repeat_degrees": 15.3, "k_mesh": [5, 2, 1], "crystals": ["YB₂ is indexed in P6/mmm, with a = 3.294 Å, c = 3.857 Å, as DFT relaxed it. It started from the Crystallography Open Database's entry 1510853, which PET-MAD relaxed first."], "structure_relaxed_by_PET_MAD": {"cell_angstrom": [[4.942, -2.853, 0.0], [3.294, 11.412, 0.0], [0.0, 0.0, 29.598]], "elements": ["B", "B", "B", "B", "B", "B", "B", "B", "B", "B", "B", "B", "B", "B", "Y", "Y", "Y", "Y", "Y", "Y", "Y", "B", "B", "B", "B", "B", "B", "B", "B", "B", "B", "B", "B", "B", "B", "Y", "Y", "Y", "Y", "Y", "Y", "Y", "B", "B", "B", "B", "B", "B", "B", "B", "B", "B", "B", "B", "B", "B", "Y", "Y", "Y", "Y", "Y", "Y", "Y", "Ti", "Ti", "Ti", "Ti", "Ti", "Ti", "Ti", "Ti", "N", "N", "N", "N", "N", "N", "N", "N", "Ti", "Ti", "Ti", "Ti", "Ti", "Ti", "Ti", "Ti", "N", "N", "N", "N", "N", "N", "N", "N", "Ti", "Ti", "Ti", "Ti", "Ti", "Ti", "Ti", "Ti", "N", "N", "N", "N", "N", "N", "N", "N", "Ti", "Ti", "Ti", "Ti", "Ti", "Ti", "Ti", "Ti", "N", "N", "N", "N", "N", "N", "N", "N"], "positions_angstrom": [[6.556, 3.787, 15.105], [4.924, 0.967, 15.049], [3.29, 3.766, 15.099], [6.59, 9.556, 15.104], [1.681, 0.982, 15.101], [4.91, 6.618, 15.178], [3.315, 9.566, 15.178], [3.296, 7.585, 15.187], [1.612, 4.746, 15.089], [4.946, 4.694, 15.086], [4.935, -0.908, 15.093], [3.331, 1.887, 15.026], [6.615, 7.626, 15.186], [1.705, -0.916, 15.089], [4.929, 8.537, 13.274], [3.288, 5.697, 13.216], [6.605, 5.734, 13.274], [1.646, 2.856, 13.186], [4.95, 2.863, 13.187], [0.007, 0.016, 13.218], [3.292, -0.007, 13.189], [6.595, 3.814, 11.258], [4.942, 0.952, 11.241], [3.299, 3.806, 11.248], [3.291, -1.911, 11.258], [1.649, 0.948, 11.248], [4.947, 6.656, 11.269], [3.3, 9.508, 11.269], [3.294, 7.612, 11.269], [1.651, 4.758, 11.247], [4.95, 4.764, 11.257], [4.943, -0.953, 11.247], [3.298, 1.902, 11.239], [6.588, 7.61, 11.268], [1.645, -0.96, 11.258], [4.942, 8.559, 9.332], [3.294, 5.706, 9.332], [6.589, 5.706, 9.332], [1.647, 2.853, 9.332], [4.942, 2.853, 9.332], [0.0, 0.0, 9.332], [3.294, -0.0, 9.332], [6.589, 3.804, 7.378], [4.941, 0.951, 7.378], [3.294, 3.804, 7.378], [3.294, -1.902, 7.378], [1.647, 0.951, 7.378], [4.941, 6.657, 7.378], [3.294, 9.51, 7.378], [3.294, 7.608, 7.377], [1.647, 4.755, 7.377], [4.941, 4.755, 7.377], [4.941, -0.951, 7.377], [3.294, 1.902, 7.377], [6.588, 7.608, 7.377], [4.941, 10.461, 7.377], [4.941, 8.559, 5.5], [3.294, 5.706, 5.5], [6.588, 5.706, 5.5], [1.647, 2.853, 5.5], [4.941, 2.853, 5.5], [8.236, 8.559, 5.5], [3.294, 0.0, 5.5], [8.61, 3.846, 17.588], [10.005, 6.268, 17.017], [11.468, 8.781, 16.845], [12.957, 11.366, 16.847], [11.114, 2.482, 17.008], [12.513, 4.9, 17.589], [9.016, 10.242, 17.422], [10.469, 12.763, 17.402], [8.085, 5.803, 17.758], [9.563, 8.262, 17.697], [11.004, 10.776, 17.655], [9.163, 1.866, 17.695], [10.556, 4.375, 17.758], [11.947, 6.883, 17.698], [13.409, 9.387, 17.658], [6.61, 3.343, 17.696], [6.627, 3.308, 19.761], [8.09, 5.8, 19.82], [9.552, 8.293, 19.763], [10.988, 10.786, 19.705], [9.134, 1.862, 19.759], [10.56, 4.374, 19.82], [11.988, 6.886, 19.763], [13.429, 9.375, 19.706], [8.6, 3.831, 19.766], [10.047, 6.337, 19.855], [11.492, 8.839, 19.858], [12.925, 11.322, 19.856], [11.075, 2.411, 19.854], [12.522, 4.916, 19.766], [9.02, 10.264, 19.73], [10.456, 12.751, 19.733], [8.606, 3.838, 21.986], [10.047, 6.335, 21.986], [11.488, 8.831, 21.986], [12.93, 11.328, 21.986], [11.076, 2.412, 21.986], [12.518, 4.908, 21.986], [9.017, 10.258, 21.986], [10.459, 12.754, 21.986], [8.091, 5.8, 21.986], [9.532, 8.296, 21.986], [10.974, 10.793, 21.986], [9.12, 1.877, 21.986], [10.562, 4.373, 21.986], [12.003, 6.87, 21.986], [13.444, 9.366, 21.986], [6.65, 3.303, 21.986], [6.65, 3.303, 24.098], [8.091, 5.8, 24.098], [9.532, 8.296, 24.098], [10.974, 10.793, 24.098], [9.12, 1.877, 24.098], [10.562, 4.373, 24.098], [12.003, 6.87, 24.098], [13.444, 9.366, 24.098], [8.606, 3.838, 24.098], [10.047, 6.335, 24.098], [11.488, 8.831, 24.098], [12.93, 11.328, 24.098], [11.076, 2.412, 24.098], [12.518, 4.908, 24.098], [9.017, 10.258, 24.098], [10.459, 12.754, 24.098]]}, "structure_relaxed_by_DFT": {"cell_angstrom": [[4.942, -2.853, 0.0], [3.294, 11.412, 0.0], [0.0, 0.0, 29.598]], "elements": ["B", "B", "B", "B", "B", "B", "B", "B", "B", "B", "B", "B", "B", "B", "Y", "Y", "Y", "Y", "Y", "Y", "Y", "B", "B", "B", "B", "B", "B", "B", "B", "B", "B", "B", "B", "B", "B", "Y", "Y", "Y", "Y", "Y", "Y", "Y", "B", "B", "B", "B", "B", "B", "B", "B", "B", "B", "B", "B", "B", "B", "Y", "Y", "Y", "Y", "Y", "Y", "Y", "Ti", "Ti", "Ti", "Ti", "Ti", "Ti", "Ti", "Ti", "N", "N", "N", "N", "N", "N", "N", "N", "Ti", "Ti", "Ti", "Ti", "Ti", "Ti", "Ti", "Ti", "N", "N", "N", "N", "N", "N", "N", "N", "Ti", "Ti", "Ti", "Ti", "Ti", "Ti", "Ti", "Ti", "N", "N", "N", "N", "N", "N", "N", "N", "Ti", "Ti", "Ti", "Ti", "Ti", "Ti", "Ti", "Ti", "N", "N", "N", "N", "N", "N", "N", "N"], "positions_angstrom": [[6.563, 3.805, 15.041], [4.917, 0.967, 14.988], [3.328, 3.743, 15.073], [6.579, 9.533, 15.042], [1.719, 0.956, 15.072], [4.922, 6.599, 15.141], [3.335, 9.558, 15.142], [3.28, 7.593, 15.15], [1.584, 4.762, 15.049], [4.964, 4.694, 15.019], [4.907, -0.898, 15.049], [3.352, 1.871, 14.974], [6.597, 7.63, 15.15], [1.713, -0.937, 15.022], [4.922, 8.528, 13.234], [3.291, 5.693, 13.216], [6.607, 5.741, 13.233], [1.653, 2.851, 13.188], [4.948, 2.862, 13.13], [0.012, 0.011, 13.217], [3.291, -0.009, 13.131], [6.597, 3.812, 11.246], [4.949, 0.948, 11.228], [3.295, 3.809, 11.241], [3.292, -1.911, 11.246], [1.644, 0.949, 11.241], [4.945, 6.659, 11.26], [3.296, 9.508, 11.26], [3.294, 7.612, 11.261], [1.654, 4.757, 11.241], [4.945, 4.765, 11.244], [4.944, -0.957, 11.241], [3.29, 1.905, 11.226], [6.586, 7.608, 11.26], [1.641, -0.958, 11.245], [4.942, 8.559, 9.332], [3.294, 5.706, 9.332], [6.589, 5.706, 9.332], [1.647, 2.853, 9.332], [4.942, 2.853, 9.332], [0.0, 0.0, 9.332], [3.294, 0.0, 9.332], [6.589, 3.804, 7.378], [4.941, 0.951, 7.378], [3.294, 3.804, 7.378], [3.294, -1.902, 7.378], [1.647, 0.951, 7.378], [4.941, 6.657, 7.378], [3.294, 9.51, 7.378], [3.294, 7.608, 7.377], [1.647, 4.755, 7.377], [4.941, 4.755, 7.377], [4.941, -0.951, 7.377], [3.294, 1.902, 7.377], [6.588, 7.608, 7.377], [4.941, 10.461, 7.377], [4.941, 8.559, 5.5], [3.294, 5.706, 5.5], [6.588, 5.706, 5.5], [1.647, 2.853, 5.5], [4.941, 2.853, 5.5], [8.236, 8.559, 5.5], [3.294, 0.0, 5.5], [8.604, 3.844, 17.373], [9.992, 6.272, 16.945], [11.45, 8.79, 16.807], [12.944, 11.375, 16.805], [11.101, 2.486, 16.94], [12.508, 4.902, 17.374], [9.018, 10.234, 17.18], [10.477, 12.76, 17.183], [8.082, 5.804, 17.701], [9.547, 8.268, 17.641], [10.998, 10.775, 17.596], [9.152, 1.872, 17.64], [10.551, 4.374, 17.702], [11.958, 6.882, 17.65], [13.416, 9.38, 17.598], [6.615, 3.332, 17.649], [6.624, 3.303, 19.603], [8.084, 5.799, 19.668], [9.543, 8.298, 19.615], [10.98, 10.786, 19.547], [9.123, 1.862, 19.613], [10.556, 4.375, 19.669], [11.988, 6.888, 19.604], [13.426, 9.374, 19.527], [8.59, 3.825, 19.708], [10.04, 6.337, 19.791], [11.488, 8.841, 19.798], [12.919, 11.319, 19.797], [11.07, 2.412, 19.792], [12.518, 4.924, 19.708], [9.015, 10.267, 19.703], [10.448, 12.747, 19.703], [8.599, 3.839, 21.914], [10.04, 6.336, 21.914], [11.482, 8.832, 21.914], [12.923, 11.329, 21.914], [11.07, 2.413, 21.914], [12.511, 4.909, 21.914], [9.011, 10.259, 21.914], [10.452, 12.755, 21.914], [8.084, 5.801, 21.914], [9.526, 8.297, 21.914], [10.967, 10.794, 21.914], [9.114, 1.878, 21.914], [10.555, 4.374, 21.914], [11.996, 6.871, 21.914], [13.438, 9.367, 21.914], [6.643, 3.304, 21.914], [6.643, 3.304, 24.027], [8.084, 5.801, 24.027], [9.526, 8.297, 24.027], [10.967, 10.794, 24.027], [9.114, 1.878, 24.027], [10.555, 4.374, 24.027], [11.996, 6.871, 24.027], [13.438, 9.367, 24.027], [8.599, 3.839, 24.027], [10.04, 6.336, 24.027], [11.482, 8.832, 24.027], [12.923, 11.329, 24.027], [11.07, 2.413, 24.027], [12.511, 4.909, 24.027], [9.011, 10.259, 24.027], [10.452, 12.755, 24.027]]}, "work_of_adhesion_is_capped": "The calculated work to part is larger than the metal's own work of cohesion, so the work of adhesion is the latter. The work to part is the interface's, and a margin of under about 0.1 J/m² doesn't settle which would break first.", "notes_on_the_results": {"warnings": ["The first layer has been pulled out of shape. For 4 of its 8 Ti, the nearest atom of the film's other layers is 2.85 to 2.99 Å away, against 2.11 Å as it was laid. Parting the film just behind that layer wasn't calculated.", "To fit the cell, the film's area is reduced by over 5%. The metal's surface energy is that strained film's. The comparison with measurements used unstrained ones, so it doesn't test this one.", "The work to part, the contact angle and any cap on the work of adhesion are the strained film's too. A thick film or a drop would shed the strain, and its values would need a less strained cell.", "By PET-MAD's energies of known phases, these two would react, by 0.28 eV an atom. This is their contact before any new phase has grown."]}, "run_times": ["search of a film's placings with PET-MAD (127 atoms): 123 s on 16 vCPUs (AMD EPYC).", "r²SCAN+rVV10 relaxation of a slab, 5 runs (63 to 127 atoms): 64 to 769 s each on 16 vCPUs (Intel Xeon).", "r²SCAN+rVV10 relaxation of a metal's crystal and slab, 2 runs (16 atoms): 40 to 81 s each on 16 vCPUs (AMD EPYC, Intel Xeon)."]}